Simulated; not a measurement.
{"formula": "HfTe3O8", "space_group": "Ia-3", "property": "dielectric response", "method": {"name": "r²SCAN perturbation theory, at 0 K", "program": "dft", "known_error": "In our tests against measurements, in r²SCAN, electronic permittivities under 5, in transition metals' compounds, were typically 10% off (4 crystals)."}, "notes": ["The indices and the reflectance, at normal incidence, hold well below the gap and above the vibrations, and the polarisability is by Clausius and Mossotti's relation.", "Tensors have x along a and y in the plane of a and b, and a Born tensor is that of the atom at its site's listed position, with a row for each direction of the field. An element's sites are numbered in the structure's order.", "The listed frequencies are harmonic, at Γ and transverse, with each degenerate set given once, and a negative one is imaginary. Stability away from Γ wasn't calculated.", "The values leave out spin–orbit coupling.", "The remaining notes are on the crystal's structure and ground state.", "The gap in r²SCAN is typically 20 to 30% too narrow, by our tests.", "With spin–orbit coupling a gap in r²SCAN is usually too narrow, so it needn't be nearer the real one than the gap without."], "caution": "The crystal's structure or ground state is in some doubt; see the notes after the results.", "structure": {"cell": {"a": 11.356}, "sites": [["Hf", "8a", 0, 0, 0], ["Te", "24d", 0.203, 0, 0.25], ["O", "16c", 0.1671, 0.1671, 0.1671], ["O", "48e", 0.0635, 0.139, 0.5989]], "relaxed_in": "r²SCAN", "starting_structure": "a measured one from the Crystallography Open Database"}, "values": {"static_permittivity": null, "electronic_permittivity": 4.27, "ionic_permittivity": null, "refractive_index": 2.07, "principal_refractive_indices": [2.067, 2.067, 2.067], "birefringence": 0.0, "reflectance_below_the_gap": 0.121, "electronic_polarisability_Å3_per_formula_unit": 22.8, "static_permittivity_tensor": null, "electronic_permittivity_tensor": [[4.27, 0, 0], [0, 4.27, 0], [0, 0, 4.27]], "born_charges_e": [{"site": "Hf", "mean": 5.97, "tensor": [[5.97, 0.91, -0.19], [-0.19, 5.97, 0.91], [0.91, -0.19, 5.97]]}, {"site": "Te", "mean": 4.22, "tensor": [[2.7, 0, 0], [0, 5.09, -0.99], [0, -1.99, 4.87]]}, {"site": "O1", "mean": -2.56, "tensor": [[-2.56, 0.23, 1.38], [1.38, -2.56, 0.23], [0.23, 1.38, -2.56]]}, {"site": "O2", "mean": -2.25, "tensor": [[-1.74, -0.04, 0.3], [-0.51, -3.18, -1.58], [-0.05, -0.94, -1.84]]}], "infrared_active_frequencies_cm-1": [-62, 68, 77, 115, 124, 141, 174, 188, 221, 257, 261, 315, 366, 398, 464, 517, 671, 711, 779], "permittivity_that_each_adds": null, "other_optical_frequencies_cm-1": [-60, 73, 80, 90, 107, 116, 117, 151, 151, 161, 170, 195, 211, 214, 230, 268, 282, 296, 302, 305, 311, 338, 340, 360, 389, 413, 438, 468, 478, 521, 526, 542, 721, 768, 779, 783, 789, 870, 881], "highest_polar_longitudinal_frequency_cm-1": 817}, "ground_state": {"method": "r²SCAN", "program": "dft", "energy_above_hull_meV_per_atom": 0, "magnetic_order": "none"}, "notes_on_the_results": {"notes": ["The static permittivity is too unsure to count as a result. A vibration at Γ is imaginary, at 62i cm⁻¹, so in r²SCAN the crystal would distort, unless zero-point motion or heat holds it. The ions' response holds only at a minimum. Moving the atoms along the vibration at 62i cm⁻¹ would lower the space group to Iba2 or R3, or further, depending on how its components are combined. From the electrons and the real vibrations alone, the static permittivity would be 17.6. That leaves out a polar vibration that came out imaginary or at zero, so a real crystal's value may be far higher for a field along that vibration's dipole.", "The lowest optical vibration's kinetic energy is 86% Te, and the highest one's 95% O.", "The structure's symmetry forbids piezoelectricity.", "The remaining notes are on the crystal's structure and ground state.", "The ground state's band edges weren't searched for again with spin–orbit coupling, so its gap with that may be too wide."]}, "run_times": {"this_property": ["r²SCAN DFPT Γ-point phonons, permittivity and Born charges with their ground state (48 atoms, 3×3×3 k-mesh, further k-points of its own for the field's response): 3.5 min on 16 vCPUs (AMD EPYC)."]}}